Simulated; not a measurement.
{"formula": "Sc2Br2Cl", "space_group": "C2/m", "property": "band gap", "method": {"name": "HSE06, without phonons or spin–orbit coupling, but for the values that name the coupling", "program": "dft", "known_error": "In our tests on 150 semiconductors to which it gave 1 to 4 eV, HSE06 missed the measured gap by 0.3 eV on average, and was up to about 1 eV too narrow in ionic ones."}, "notes": ["HSE06's band edges were sought on its k-mesh, at points where the ground state's bands lie at or near their edges, and where its own levels pointed to a narrower gap. So a place that symmetry doesn't fix is usually taken from those bands, and is only rough.", "Coordinates of k are in the reciprocal axes of the conventional cell."], "structure": {"cell": {"a": 15.451, "b": 3.609, "c": 9.817, "beta": 102.91}, "sites": [["Sc", "4i", 0.0717, 0, 0.2361], ["Sc", "4i", 0.4118, 0, 0.0397], ["Br", "4i", 0.0968, 0, 0.7506], ["Br", "4i", 0.3637, 0, 0.5714], ["Cl", "4i", 0.1942, 0, 0.1066]], "relaxed_in": "r²SCAN+rVV10", "starting_structure": "a calculated one from the Open Quantum Materials Database"}, "values": {"band_gap_eV": 1.21, "gap_type": "indirect", "valence_top_at": "Γ", "conduction_bottom_at": "near k = (0.04, 0.45, −0.49)", "least_direct_gap_eV": 1.27, "least_direct_gap_at": "Γ", "band_gap_with_spin_orbit_eV": 1.21}, "ground_state": {"method": "r²SCAN+rVV10", "program": "dft", "energy_above_hull_meV_per_atom": 2, "band_gap_eV": 0.77, "magnetic_order": "none"}, "notes_on_the_results": {"notes": ["Spin–orbit coupling doesn't change the gap in r²SCAN on this structure, and so is taken not to change HSE06's."]}, "run_times": {"this_property": ["HSE06 single point with band energies (10 atoms, 60 k-points, bands at 5 k-points): 18 s on 16 vCPUs (AMD EPYC).", "r²SCAN single point, 2 runs (10 atoms): 8 s (40 k-points) and 16 s (144 k-points) on 4 vCPUs (Intel Xeon).", "r²SCAN single point with band energies (10 atoms, 108 k-points, bands at 139 k-points): 16 s on 16 vCPUs (Intel Xeon).", "r²SCAN single point with band energies, 2 runs (10 atoms, 108 k-points): 17 s (bands at 20 k-points) and 19 s (bands at 15 k-points) on 4 vCPUs (Intel Xeon).", "r²SCAN+SOC single point with band energies (10 atoms, 60 k-points, with a search for the band edges over many further k-points): 8 s on 16 vCPUs (Intel Xeon).", "Together these used 15 vCPU-minutes.", "Of these, the runs added for a study of the band edges with spin–orbit coupling (methods run: r²SCAN, r²SCAN+SOC) used 10 vCPU-minutes.", "A calculation may also rest on runs that weren't added for it."]}}